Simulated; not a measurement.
{"formula": "ScTa2Ir9", "space_group": "P4/mmm", "property": "electric field gradients and quadrupole couplings", "method": {"name": "r²SCAN", "program": "dft", "known_error": "These runs use's own PAW data, which differ from the ground state's."}, "notes": ["The gradients are for atoms at rest. Vzz is the tensor's principal value of largest size. A coupling is the size of eQVzz/h, for the isotope's tabulated quadrupole moment Q (Stone, IAEA, INDC(NDS)-0833, 2021). A site's number counts its element's sites in the structure's order.", "Spin–orbit coupling is left out, which can move the gradients at and beside Ta and Ir. In our tests it moved some heavy elements' by next to nothing, and Bi's in Bi₂Se₃ by over half."], "caution": "Some of these results are doubtful; see the notes after them.", "structure": {"cell": {"a": 3.906, "c": 11.706}, "sites": [["Sc", "1a", 0, 0, 0], ["Ta", "2g", 0, 0, 0.3306], ["Ir", "1c", 0.5, 0.5, 0], ["Ir", "2e", 0, 0.5, 0.5], ["Ir", "2h", 0.5, 0.5, 0.3351], ["Ir", "4i", 0, 0.5, 0.1713]], "relaxed_in": "r²SCAN", "starting_structure": "a guess, made by putting other elements into another crystal's structure, and relaxing or resizing it with learned potentials"}, "values": {"sites": {"Sc": {"Vzz_1e21_V_per_m2": 0.78, "asymmetry": 0.0, "isotope": "45Sc", "quadrupole_coupling_size_MHz": 4.14, "highest_NQR_line_MHz": 0.886}, "Ta": {"Vzz_1e21_V_per_m2": -1.75, "asymmetry": 0.0, "isotope": "181Ta", "quadrupole_coupling_size_MHz": 134, "highest_NQR_line_MHz": 28.7}, "Ir1": {"Vzz_1e21_V_per_m2": -5.99, "asymmetry": 0.0, "Vzz_axis": "along c", "isotope": "191Ir", "quadrupole_coupling_size_MHz": 118, "highest_NQR_line_MHz": 59.1}, "Ir2": {"Vzz_1e21_V_per_m2": -1.45, "asymmetry": 0.61, "Vzz_axis": "at right angles to c", "isotope": "191Ir", "quadrupole_coupling_size_MHz": 28.7, "highest_NQR_line_MHz": 15.2}, "Ir3": {"Vzz_1e21_V_per_m2": -1.9, "asymmetry": 0.0, "Vzz_axis": "along c", "isotope": "191Ir", "quadrupole_coupling_size_MHz": 37.5, "highest_NQR_line_MHz": 18.7}, "Ir4": {"Vzz_1e21_V_per_m2": -3.85, "asymmetry": 0.05, "Vzz_axis": "at right angles to c", "isotope": "191Ir", "quadrupole_coupling_size_MHz": 76.0, "highest_NQR_line_MHz": 38.0}}}, "ground_state": {"method": "r²SCAN", "program": "dft", "energy_above_hull_meV_per_atom": 0, "magnetic_order": "none"}, "notes_on_the_results": {"notes": ["At Ir1, a coarser mesh of k-points changes the gradient by 6%.", "At Ir3, a coarser mesh of k-points changes the gradient by 11%.", "By Löwdin's projections in the DFT code, Ir1's d orbitals hold 7.96 electrons, and dxy + dx²−y² − (dxz + dyz)/2 − dz² is +0.13, with z along the axis of Vzz; Ir3's d orbitals hold 7.89 electrons, and dxy + dx²−y² − (dxz + dyz)/2 − dz² is +0.03, with z along the axis of Vzz; Ir4's d orbitals hold 7.91 electrons, and dxy + dx²−y² − (dxz + dyz)/2 − dz² is +0.06, with z along the axis of Vzz. These counts move charge from anions to cations, so they compare only between sites with like neighbours, and to about 0.03 electron. A positive imbalance makes Vzz more positive, but uneven p orbitals, which aren't counted, often outweigh it.", "The gradient at Ir1, Ir2, Ir3 and Ir4 is less sure than the known error says.", "At Sc and Ta, a coarser mesh of k-points may change the gradient by up to a quarter, or by 0.04 × 10²¹ V/m² where it is small."]}, "run_times": {"this_property": ["r²SCAN single point with electric field gradients (12 atoms, 1,024 k-points): 92 s on 4 vCPUs (Intel Xeon).", "r²SCAN single point with electric field gradients on a coarser k-mesh as a check (12 atoms, 486 k-points): 52 s on 4 vCPUs (Intel Xeon).", "r²SCAN single point (12 atoms, 486 k-points): 33 s on 4 vCPUs (AMD EPYC).", "Together these used 12 vCPU-minutes."]}}